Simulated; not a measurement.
{"formula": "ZrV2Se4", "space_group": "Cm", "property": "electronic permittivity and Born charges", "method": {"name": "HSE06 perturbation theory, with the ions held, on the structure from r²SCAN, in its magnetic order and averaged over that order's domains", "program": "dft", "known_error": "In our tests of HSE06 on 15 magnetic insulators, beside four in which it gave no value or didn't finish, the electronic permittivity was typically 6% from the measured one, and no crystal's mean error was much over 10%, except in two compounds of Eu, whose values were 20 and 51% too high."}, "notes": ["The indices and the reflectance, at normal incidence, hold well below the gap and above the vibrations, and the polarisability is by Clausius and Mossotti's relation. A single permittivity is a mean over directions, and the single index and the reflectance follow from the mean electronic permittivity. The principal indices are listed lowest first, and the birefringence is their spread.", "Tensors have x along a and y in the plane of a and b, and a Born tensor is that of the atom at its site's listed position, with a row for each direction of the field. An element's sites are numbered in the structure's order.", "The structure's stability wasn't tested in HSE06.", "The remaining notes are on the crystal's structure and ground state.", "r²SCAN can choose the wrong magnetic order, or give one to a crystal that really has none."], "caution": "Some of these results are doubtful; see the notes after them.", "structure": {"cell": {"a": 13.728, "b": 3.717, "c": 6.501, "beta": 116.84}, "sites": [["Zr", "2a", 0, 0, 0], ["V", "2a", 0.2559, 0, 0.2853], ["V", "2a", 0.5111, 0, 0.5727], ["Se", "2a", 0.1404, 0, 0.8331], ["Se", "2a", 0.3673, 0, 0.7286], ["Se", "2a", 0.626, 0, 0.3228], ["Se", "2a", 0.888, 0, 0.2654]], "relaxed_in": "r²SCAN", "starting_structure": "a calculated one, made by putting other elements into a structure from the Materials Project or the Crystallography Open Database and relaxing it with the learned potential PET-OMat"}, "values": {"electronic_permittivity": 9.93, "refractive_index": 3.15, "principal_refractive_indices": [3.021, 3.215, 3.215], "birefringence": 0.195, "reflectance_below_the_gap": 0.269, "electronic_polarisability_Å3_per_formula_unit": 26.4, "electronic_permittivity_tensor": [[9.46, 0, 0.54], [0, 10.3, 0], [0.54, 0, 10.0]], "born_charges_e": [{"site": "Zr", "mean": 5.22, "tensor": [[4.43, 0, -0.44], [0, 6.22, 0], [-0.29, 0, 5.02]]}, {"site": "V1", "mean": 1.16, "tensor": [[1.23, 0, 0.54], [0, 1.15, 0], [0.12, 0, 1.09]]}, {"site": "V2", "mean": 0.76, "tensor": [[0.51, 0, 0.12], [0, 0.9, 0], [0.27, 0, 0.86]]}, {"site": "Se1", "mean": -1.34, "tensor": [[-1.46, 0, 0.04], [0, -0.92, 0], [0.15, 0, -1.63]]}, {"site": "Se2", "mean": -1.88, "tensor": [[-0.62, 0, -0.71], [0, -2.76, 0], [-0.57, 0, -2.26]]}, {"site": "Se3", "mean": -1.91, "tensor": [[-1.52, 0, -0.15], [0, -2.64, 0], [0.17, 0, -1.57]]}, {"site": "Se4", "mean": -2.01, "tensor": [[-2.57, 0, 0.6], [0, -1.96, 0], [0.16, 0, -1.51]]}]}, "ground_state": {"method": "r²SCAN", "program": "dft", "energy_above_hull_meV_per_atom": 0, "magnetic_order": "antiferromagnetic"}, "notes_on_the_results": {"notes": ["Those differ slightly, which adds to the error of any difference between the runs, and can by itself fail a check.", "The field's first k-mesh was too coarse, so HSE06's response is from a finer one.", "Where the gap without exact exchange is narrow or closed, as it is here, HSE06's electronic permittivity can be far off.", "The remaining notes are on the crystal's structure and ground state.", "In its magnetic order, a distortion shifts atoms by up to 0.02 Å, which is averaged out in the structure that is given.", "Without a U, the gap in r²SCAN of a compound with moments on an open d shell can be several times too narrow."]}, "run_times": {"this_property": ["HSE06 single point (14 atoms, 36 k-points, spin-polarised): 65 s on 16 vCPUs (AMD EPYC).", "HSE06 DFPT permittivity and Born charges with their ground state (14 atoms, 36 k-points, spin-polarised): 57 min on 32 vCPUs (Intel Xeon).", "PBEsol+U single point, 4 runs (14 atoms, spin-polarised): from 14 s (3×3×3 k-mesh, light settings) to 34 s (48 k-points) on 4 vCPUs, summing to 93 s.", "PBEsol+U single point (14 atoms, 150 k-points, spin-polarised): 21 s on 16 vCPUs (AMD EPYC).", "PBEsol+U search for the lowest filling of the orbitals, 2 runs (14 atoms, 8 k-points, spin-polarised, light settings): 10 to 11 s each on 4 vCPUs.", "PBEsol+U single point with band energies, 3 runs (14 atoms, 150 k-points, spin-polarised): from 31 s (bands at 45 k-points) to 60 s (bands at 251 k-points) on 16 vCPUs (AMD EPYC), summing to 2.1 min.", "HSE06 DFPT permittivity and Born charges with their ground state (14 atoms, 120 k-points, further k-points of its own for the field's response, spin-polarised): 92 min on 32 vCPUs (Intel Xeon).", "Together these used 81 vCPU-hours."]}}